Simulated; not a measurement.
{"formula": "Pb2Ti4O9F2", "space_group": "C2/m", "property": "band gap under pressure", "method": {"name": "r²SCAN, from cells of slightly less and more volume with the shape and atoms relaxed, at 0 K", "program": "dft", "known_error": "In our tests of r²SCAN on nine mostly stiff crystals without moments, the gap's dE/d ln V was on average 1.0 eV from the measured one and its dE/dP 7 meV per GPa, though a soft crystal's error per GPa can be many times that."}, "notes": ["The slopes leave out spin–orbit coupling, which can change them.", "The remaining notes are on the crystal's structure and ground state.", "The gap in r²SCAN is typically 20 to 30% too narrow, by our tests."], "caution": "Some of these results are doubtful; see the notes after them.", "values": {"gap_slope_with_pressure_meV_per_GPa": 1.7, "gap_slope_with_log_volume_eV": -0.22, "least_direct_gap_slope_with_log_volume_eV": -1.26, "hydrostatic_bulk_modulus_GPa": 124}, "structure": {"cell": {"a": 14.771, "b": 3.819, "c": 10.272, "beta": 133.09}, "sites": [["Pb", "4i", 0.4166, 0, 0.1605], ["Ti", "4i", 0.1214, 0, 0.5469], ["Ti", "4i", 0.16, 0, 0.2255], ["O", "2a", 0, 0, 0], ["O", "4i", 0.0617, 0, 0.6632], ["O", "4i", 0.1202, 0, 0.3527], ["O", "4i", 0.3021, 0, 0.758], ["O", "4i", 0.3517, 0, 0.4293], ["F", "4i", 0.2147, 0, 0.064]], "relaxed_in": "r²SCAN", "starting_structure": "a calculated one from the Materials Project"}, "ground_state": {"method": "r²SCAN", "program": "dft", "energy_above_hull_meV_per_atom": 0, "band_gap_eV": 2.73, "band_gap_with_spin_orbit_eV": 2.72, "magnetic_order": "none"}, "notes_on_the_results": {"notes": ["With 2% less and more volume (steps of 0.02 in ln V), and the shape and atoms relaxed, the pressure changes by +2.60 and −2.37 GPa, which is a bulk modulus of 124 GPa. Each 1% of volume changes a by 0.38%, b by 0.13% and c by 0.56%, and the angles too.", "The r²SCAN gap changes by +1 meV when squeezed and by −7 meV when stretched, so dE/d ln V is −0.22 eV and dE/dP is 1.7 meV per GPa. The two sides differ, so that slope is rough.", "The least direct gap changes by +22 meV when squeezed and by −28 meV when stretched, so its dE/d ln V is −1.26 eV and its dE/dP is 10.2 meV per GPa.", "A slope of under 1 eV in the volume is within the method's error, so even its sign is unsure."]}, "run_times": {"this_property": ["r²SCAN relaxation in a fixed cell, 7 runs (17 atoms, 180 k-points): from 15 s (2 steps) to 35 s (6 steps) on 16 vCPUs (AMD EPYC), summing to 3.2 min.", "r²SCAN single point with band energies (17 atoms, 48 k-points, bands at 37 k-points): 15 s on 4 vCPUs (AMD EPYC).", "r²SCAN single point with band energies, 2 runs (17 atoms, 48 k-points, bands at 62 k-points): 8 to 12 s each on 16 vCPUs (AMD EPYC).", "Together these used 58 vCPU-minutes."]}}